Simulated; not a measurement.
{"formula": "CuAlTeSe", "space_group": "I2_12_12_1", "property": "Seebeck coefficient against doping and temperature", "of": {"carriers": "electrons"}, "method": {"name": "Boltzmann equation at a constant relaxation time, on r²SCAN's bands with spin–orbit coupling", "program": "The DFT code and BoltzTraP2 26.3.1", "known_error": "In our only tests with gaps over 1 eV in r²SCAN, on three oxides and TiCoSb, whose gaps reach 2.2 eV, it fell short of all 14 measured coefficients, typically by a third."}, "notes": ["BoltzTraP2 interpolated the bands from 167 k-points that symmetry leaves distinct, and misses further points near the edges by about 2 meV.", "Each mass is that of one parabolic band with as many electrons and the same conductivity or Seebeck coefficient.", "The values without an axis are for grains of all orientations side by side.", "While one sign of carrier conducts, the coefficient depends on how the relaxation time changes with energy, and not on its length. The second set of values has scattering in proportion to the density of states, which in doped crystals missed measurements by more, nearly always falling short, and sometimes had the wrong sign.", "Doping only moves the Fermi level in the static crystal's bands, which is crude at 10²¹ per cm³. Phonon drag and polarons are left out, and whether the crystal can be so doped or so heated isn't calculated.", "The remaining notes are on the crystal's structure and ground state.", "r²SCAN puts Cu's and Ag's filled d levels too high, so such a compound's gap is typically 0.6 to 1.1 eV too narrow, and can close.", "With spin–orbit coupling a gap in r²SCAN is usually too narrow, so it needn't be nearer the real one than the gap without."], "caution": "Some of these results are doubtful; see the notes after them.", "values": {"net_doping_per_cm3": [1e+18, 1e+19, 1e+20, 1e+21], "seebeck_coefficient_microvolt_per_K": {"300 K": [-274, -109, -32, null], "600 K": [-369, -185, -68, null], "900 K": [-432, -243, -109, null]}, "seebeck_coefficient_with_scattering_by_density_of_states_microvolt_per_K": {"300 K": [-220, -67, -7, null], "600 K": [-307, -127, -16, null], "900 K": [-361, -172, -30, null]}, "seebeck_coefficient_by_axis_microvolt_per_K": {"a": {"300 K": [-275, -110, -33, null], "600 K": [-371, -187, -70, null], "900 K": [-434, -246, -112, null]}, "b": {"300 K": [-275, -110, -33, null], "600 K": [-370, -186, -70, null], "900 K": [-434, -245, -112, null]}, "c": {"300 K": [-273, -108, -30, null], "600 K": [-366, -182, -64, null], "900 K": [-427, -238, -104, null]}}, "conductivity_over_relaxation_time_1e18_per_ohm_m_s": {"300 K": [0.15, 1.3, 9.3, null], "600 K": [0.13, 1.2, 9.1, null], "900 K": [0.12, 1.1, 8.7, null]}, "conductivity_over_relaxation_time_by_axis_1e18_per_ohm_m_s": {"a": {"300 K": [0.14, 1.3, 9.3, null], "600 K": [0.13, 1.2, 9.1, null], "900 K": [0.11, 1.1, 8.8, null]}, "b": {"300 K": [0.14, 1.3, 9.6, null], "600 K": [0.13, 1.2, 9.3, null], "900 K": [0.12, 1.1, 9.0, null]}, "c": {"300 K": [0.15, 1.4, 9.0, null], "600 K": [0.13, 1.2, 8.7, null], "900 K": [0.12, 1.1, 8.4, null]}}, "undoped_seebeck_coefficient_microvolt_per_K": {"600 K": -604, "900 K": -410}, "undoped_seebeck_coefficient_with_scattering_by_density_of_states_microvolt_per_K": {"600 K": -930, "900 K": -618}, "undoped_seebeck_coefficient_by_axis_microvolt_per_K": {"a": {"600 K": -621, "900 K": -412}, "b": {"600 K": -594, "900 K": -399}, "c": {"600 K": -600, "900 K": -419}}, "undoped_conductivity_over_relaxation_time_1e18_per_ohm_m_s": {"600 K": 7.8e-05, "900 K": 0.0059}, "undoped_conductivity_over_relaxation_time_by_axis_1e18_per_ohm_m_s": {"a": {"600 K": 7.5e-05, "900 K": 0.0058}, "b": {"600 K": 7.8e-05, "900 K": 0.006}, "c": {"600 K": 8e-05, "900 K": 0.0059}}, "undoped_carriers_of_each_sign_per_cm3": {"600 K": 490000000000000.0, "900 K": 4.2e+16}, "fermi_level_above_the_conduction_band_bottom_eV": {"300 K": [-0.01, 0.08, 0.33, null], "600 K": [-0.09, 0.05, 0.32, null], "900 K": [-0.19, 0.0, 0.29, null]}, "conductivity_mass_in_electron_masses": {"300 K": [0.19, 0.21, 0.3, null], "600 K": [0.22, 0.23, 0.31, null], "900 K": [0.24, 0.25, 0.32, null]}, "seebeck_mass_in_electron_masses": {"300 K": [0.18, 0.19, 0.23, null], "600 K": [0.19, 0.2, 0.25, null], "900 K": [0.21, 0.21, 0.29, null]}, "highest_power_factor_over_relaxation_time_1e10_W_per_m_K2_s": {"300 K": 1.6, "600 K": 7.6, "900 K": 18}, "doping_at_that_power_factor_per_cm3": {"300 K": 7e+18, "600 K": 3e+20, "900 K": 3e+20}, "seebeck_coefficient_at_that_power_factor_microvolt_per_K": {"300 K": -134, "600 K": -63, "900 K": -94}, "with_a_coefficient_of_at_least_100_microvolt_per_K": {"highest_power_factor_over_relaxation_time_1e10_W_per_m_K2_s": {"600 K": 4.5, "900 K": 12}, "doping_at_that_power_factor_per_cm3": {"600 K": 2e+19, "900 K": 1e+20}, "seebeck_coefficient_at_that_power_factor_microvolt_per_K": {"600 K": -132, "900 K": -100}}, "gap_of_these_bands_eV": 1.11}, "structure": {"cell": {"a": 5.835, "b": 5.831, "c": 11.495}, "sites": [["Cu", "4c", 0, 0.25, 0.1362], ["Al", "4c", 0, 0.25, 0.6341], ["Te", "4b", 0.25, 0.0091, 0], ["Se", "4a", 0.7447, 0, 0.25]], "relaxed_in": "r²SCAN", "starting_structure": "a calculated one from the Open Quantum Materials Database"}, "ground_state": {"method": "r²SCAN", "program": "dft", "energy_above_hull_meV_per_atom": 26, "magnetic_order": "none"}, "notes_on_the_results": {"notes": ["The bands have a gap of 1.11 eV, against a gap of 1.21 eV without spin–orbit coupling.", "Within 0.3 eV of their bottom, the conduction bands have minima at Γ (one valley).", "The undoped values hang on the gap, and the coefficient above all on the assumption that electrons and holes have the same relaxation time. At 600 and 900 K they hold only for a perfect crystal, since a real one's defects can outnumber so few carriers. At 600 K the coefficient can be tens of μV/K off, since the sums count no state over 18 kT from the Fermi level. At 300 K the gap is too wide for the sums to give them.", "A null Seebeck coefficient at one doping is where the Fermi level would lie over 0.5 eV beyond the gap, which wasn't calculated.", "The highest power factor is sought among the dopings of 10¹⁷ to 10²¹ per cm³ that give the coefficient the carriers' own sign, and leave the Fermi level within 0.5 eV of the gap. At 600 and 900 K it is still rising at one of those limits. At 600 and 900 K its coefficient is under 100 μV/K in size, so the carriers' own conduction of heat would leave a poor thermoelectric."]}, "run_times": {"this_property": ["r²SCAN+SOC single point with band energies, 3 runs (8 atoms, 48 k-points): from 18 s (bands at 45 k-points) to 29 s (bands at 102 k-points) on 16 vCPUs (AMD EPYC), summing to 66 s.", "r²SCAN+SOC single point with band energies (8 atoms, 48 k-points, bands at 4 k-points): 33 s on 4 vCPUs (Intel Xeon).", "BoltzTraP2, band interpolation and Boltzmann transport (8 atoms, 14 bands, 167 irreducible k-points): 13 s on 4 vCPUs (Intel Xeon).", "BoltzTraP2, band interpolation and search for valleys (8 atoms, 14 bands, 167 irreducible k-points): 9 s on 4 vCPUs (Intel Xeon).", "Together these used 21 vCPU-minutes."]}}